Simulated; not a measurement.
{"formula": "Ta4CoB", "space_group": "P4/mcc", "property": "electric field gradients and quadrupole couplings", "method": {"name": "r²SCAN", "program": "dft", "known_error": "In our tests on 74 crystals, 83 quadrupole couplings of various elements lay typically 10% from the measured ones, and within 25% four times in five, though small ones can be far off."}, "notes": ["The gradients are for atoms at rest. Vzz is the tensor's principal value of largest size. A coupling is the size of eQVzz/h, for the isotope's tabulated quadrupole moment Q (Stone, IAEA, INDC(NDS)-0833, 2021).", "Spin–orbit coupling is left out, which can move the gradients at and beside Ta. In our tests it moved some heavy elements' by next to nothing, and Bi's in Bi₂Se₃ by over half.", "The remaining notes are on the crystal's structure and ground state.", "r²SCAN puts the magnetic metals Cr, Fe and Co too low in energy beside many of their compounds, so one that has been made can seem unstable, most of all where that element is among its competing phases."], "caution": "Some of these results are doubtful; see the notes after them.", "values": {"sites": {"Ta": {"Vzz_1e21_V_per_m2": 12.7, "asymmetry": 0.48, "isotope": "181Ta", "quadrupole_coupling_size_MHz": 975, "highest_NQR_line_MHz": 204}, "Co": {"Vzz_1e21_V_per_m2": -0.31, "asymmetry": 0.0, "isotope": "59Co", "quadrupole_coupling_size_MHz": 3.19, "highest_NQR_line_MHz": 0.683}, "B": {"Vzz_1e21_V_per_m2": 1.2, "asymmetry": 0.0, "Vzz_axis": "along c (towards a neighbouring B)", "isotope": "11B", "quadrupole_coupling_size_MHz": 1.18, "highest_NQR_line_MHz": 0.59}}}, "structure": {"cell": {"a": 5.934, "c": 4.93}, "sites": [["Ta", "8m", 0.1711, 0.3453, 0], ["Co", "2a", 0, 0, 0.25], ["B", "2c", 0.5, 0.5, 0.25]], "relaxed_in": "r²SCAN", "starting_structure": "a guess, made by putting other elements into a structure that a learned potential had relaxed, and scaling its cell"}, "ground_state": {"method": "r²SCAN", "program": "dft", "energy_above_hull_meV_per_atom": 60, "magnetic_order": "none"}, "notes_on_the_results": {"notes": ["By Löwdin's projections, B's p orbital along the axis of Vzz holds 0.76 electrons, and the two across it 1.01 each on average. These counts move charge from anions to cations, so they compare only between sites with like neighbours, and to about 0.03 electron. In our tests such counts followed large changes of a gradient, but not always those of about 10%.", "At Ta and Co, a coarser mesh of k-points may change the gradient by up to a quarter, or by 0.04 × 10²¹ V/m² where it is small."]}, "run_times": {"this_property": ["r²SCAN single point with electric field gradients (12 atoms, 1,134 k-points): 12 s on 16 vCPUs (AMD EPYC).", "r²SCAN single point with electric field gradients (12 atoms, 490 k-points): 14 s on 4 vCPUs (AMD EPYC).", "r²SCAN single point (12 atoms, 490 k-points): 25 s on 4 vCPUs (AMD EPYC).", "Together these used 5.8 vCPU-minutes."]}}